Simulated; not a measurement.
{"formula": "SmRhIn2", "space_group": "Cmcm", "property": "plasma frequency and Fermi velocity", "method": {"name": "r²SCAN", "program": "Our DFT code and BoltzTraP2 26.3.1", "known_error": "In our tests on 28 metals, its plasma frequencies missed the measured ones by 13% in the median and were mostly too high, most of all in the magnets Fe and FeSn, at 1.7 and 2.6 times the measured."}, "notes": ["BoltzTraP2 interpolated the bands from 505 irreducible k-points. The sums over the Fermi surface are at 300 K, without spin–orbit coupling. The plasma frequency is Drude's, unscreened. All electrons are taken to have one mean free path λ, which isn't calculated. Correlations that make electrons heavier are left out.", "The remaining notes are on the crystal's structure and ground state.", "Sm is calculated as trivalent, with its 4f electrons held in the core, so their moment and levels are left out. Its PAW file is pslibrary's, regenerated with an added f projector that was set by agreement with VASP."], "values": {"plasma_frequency_eV": 4.03, "rms_fermi_velocity_1e5_m_per_s": 5.19, "resistivity_times_mean_free_path_1e-16_ohm_m2": 16.3, "lowest_plasma_frequency_eV": 3.69, "highest_plasma_frequency_eV": 4.37, "resistivity_times_mean_free_path_along_best_axis_1e-16_ohm_m2": 13.9, "resistivity_times_mean_free_path_along_worst_axis_1e-16_ohm_m2": 19.3}, "structure": {"cell": {"a": 4.433, "b": 10.182, "c": 7.839}, "sites": [["Sm", "4c", 0, 0.0674, 0.25], ["Rh", "4c", 0, 0.7868, 0.25], ["In", "8f", 0, 0.3546, 0.051]], "relaxed_in": "r²SCAN", "starting_structure": "a measured one from the Crystallography Open Database"}, "ground_state": {"method": "r²SCAN", "program": "our DFT code", "energy_above_hull_meV_per_atom": 0, "magnetic_order_without_4f_moments": "none"}, "notes_on_the_results": {"notes": ["The plasma frequency is 4.37 eV along c, 4.00 along a and 3.69 along b, with a root mean square of 4.03. On their own k-mesh, these sums have 0.51 states per eV and atom at the Fermi level.", "The resistivity times λ is 13.9 × 10⁻¹⁶ Ω m² along c, 16.7 along a and 19.3 along b, with a harmonic mean of 16.3."]}, "run_times": {"this_property": ["Our DFT code, r²SCAN single point with band energies (8 atoms, 240 k-points, bands at 90 k-points): 33 s on 4 vCPUs (AMD EPYC).", "Our DFT code, r²SCAN single point with band energies, 4 runs (8 atoms, 240 k-points): from 9 s (bands at 320 k-points) to 15 s (bands at 505 k-points) on 16 vCPUs (AMD EPYC), summing to 48 s.", "BoltzTraP2, band interpolation and Boltzmann transport, 3 runs (8 atoms, 5 bands): from 5 s (90 irreducible k-points) to 6 s (505 irreducible k-points) on 4 vCPUs (Intel Xeon), summing to 16 s.", "Together these used 16 vCPU-minutes."]}}